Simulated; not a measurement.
{"formula": "Cu4(NH3)(CN2)2", "space_group": "P6_3mc", "property": "refractive index and optical absorption", "method": {"name": "r²SCAN by independent particles, moved to HSE06's gap, without excitons, local fields, phonons or spin–orbit coupling", "program": "dft", "known_error": "In our tests on 54 crystals with direct gaps over 1.2 eV, it missed the refractive index measured below the gap by 3% on average, while Abbe numbers were about a quarter too high, and absorption near the edge was often only half the measured."}, "notes": ["Local fields, which are strong in a molecule or a molecular ion, would lower the index most along its bonds, and can halve the birefringence.", "The onsets share the error of HSE06's gap. In our tests on 80 compounds of Cu or Ag, HSE06 missed the measured gap by 0.35 eV on average, and was usually too narrow.", "Coordinates of k are in the reciprocal axes of the conventional cell.", "The remaining notes are on the crystal's structure and ground state.", "The gap in r²SCAN is typically 20 to 30% too narrow, by our tests."], "structure": {"cell": {"a": 5.616, "c": 10.948}, "sites": [["Cu", "2b", "1/3", "2/3", 0], ["Cu", "6c", 0.1678, 0.8322, 0.4826], ["C", "2a", 0, 0, 0.1874], ["C", "2b", "1/3", "2/3", 0.2758], ["N", "2a", 0, 0, 0.0704], ["N", "2a", 0, 0, 0.296], ["N", "2b", "1/3", "2/3", 0.1681], ["N", "2b", "1/3", "2/3", 0.3927], ["N", "2b", "1/3", "2/3", 0.8228], ["H", "6c", 0.2355, 0.7645, 0.7893]], "relaxed_in": "r²SCAN", "starting_structure": "a calculated one from the Open Quantum Materials Database"}, "values": {"refractive_index_at_long_wavelengths": 2.27, "electronic_permittivity": 5.15, "refractive_index_at_589_nm": 2.43, "refractive_index_at_589_nm_by_polarisation": {"across c": 2.36, "along c": 2.56}, "birefringence_at_long_wavelengths": 0.237, "birefringence_at_589_nm": 0.203, "abbe_number": 9.3, "onset_of_direct_absorption_at_1_per_μm_eV": 3.14, "onset_above_band_gap_eV": 0.03, "onset_of_direct_absorption_at_10_per_μm_eV": 3.35, "direct_absorption_at_589_nm_per_μm": 0, "efficiency_of_an_ideal_solar_cell_0.5_μm_thick_by_direct_absorption_percent": 3.1}, "ground_state": {"method": "r²SCAN", "program": "dft", "energy_above_hull_meV_per_atom": 180, "magnetic_order": "none"}, "notes_on_the_results": {"notes": ["Every transition is moved up by 1.01 eV, which makes the least direct gap 3.14 eV, as in HSE06. The band gap in HSE06 is 3.10 eV, and without phonons nothing is absorbed between the two.", "The transition across r²SCAN's least direct gap, at a point near k = (0.07, 0.06, 0), is weak: its Kane energy 2|p|²/m is 0.46 eV, as a mean over polarisations (0.67 across c and 0.03 along c). The first transition at that point whose mean Kane energy is 1 eV or more lies 0.06 eV higher.", "Some polarisation reaches 1 per μm at 3.14 eV, and at 3.40 eV all of them do, a spread of 0.26 eV. By axis, it is first reached at 3.14 eV across c and 3.40 eV along c.", "Up to 10 eV, the mean ε₂, smoothed by 0.1 eV, has 5 peaks, of which the lowest in energy and the most prominent are 6.3 at 3.8 eV, 6.0 at 4.9 eV, 5.3 at 7.2 eV and 3.3 at 9.0 eV.", "Sunlight (AM1.5G) offers 1.3 mA/cm² above the band gap of 3.10 eV, of which a film 500 nm thick on a mirror, with no reflection at its front, absorbs 1.2. With only the radiative loss of a perfect absorber with that gap, a film's efficiency would be 3.1%."]}, "run_times": {"this_property": ["HSE06 single point with band energies (28 atoms, 48 k-points, bands at 6 k-points): 60 s on 16 vCPUs (AMD EPYC).", "r²SCAN single point with independent-particle optics (28 atoms, 75 k-points, 183 bands, k·p interpolation between the k-points): 1.9 min on 4 vCPUs (AMD EPYC).", "r²SCAN single point with independent-particle optics (28 atoms, 75 k-points, 1 k-point for the optics, 38 empty bands): 37 s on 4 vCPUs (AMD EPYC).", "Together these used 26 vCPU-minutes."]}}